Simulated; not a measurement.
{"formula": "Nb2Co3Ir3", "space_group": "Pm", "property": "plasma frequency and Fermi velocity", "method": {"name": "r²SCAN", "program": "The DFT code and BoltzTraP2 26.3.1", "known_error": "In our tests on 28 metals, its plasma frequencies missed the measured ones by 13% in the median and were mostly too high, most of all in the magnets Fe and FeSn, at 1.7 and 2.6 times the measured."}, "notes": ["BoltzTraP2 interpolated the bands from 1870 irreducible k-points. The sums over the Fermi surface are at 300 K, without spin–orbit coupling. The plasma frequency is Drude's, unscreened. All electrons are taken to have one mean free path λ, which isn't calculated. Correlations that make electrons heavier are left out.", "These are the figures of the magnetic order that is given, and can change much with that order.", "The remaining notes are on the crystal's structure and ground state.", "r²SCAN puts the magnetic metals Cr, Fe and Co too low in energy beside many of their compounds, so one that has been made can seem unstable, most of all where that element is among its competing phases.", "r²SCAN can give a metal moments that are too large, or that the real one lacks, and can choose the wrong order."], "structure": {"cell": {"a": 5.387, "b": 4.343, "c": 5.401, "beta": 119.8}, "sites": [["Nb", "1a", 0, 0, 0], ["Nb", "1b", 0.3277, 0.5, 0.6626], ["Co", "1a", 0.5021, 0, 0.0049], ["Co", "1a", 0.9903, 0, 0.493], ["Co", "1b", 0.342, 0.5, 0.1708], ["Ir", "1a", 0.4929, 0, 0.4793], ["Ir", "1b", 0.8153, 0.5, 0.1628], ["Ir", "1b", 0.8351, 0.5, 0.6567]], "relaxed_in": "r²SCAN", "starting_structure": "a calculated one from the Open Quantum Materials Database"}, "values": {"plasma_frequency_eV": 2.93, "rms_fermi_velocity_1e5_m_per_s": 3.12, "resistivity_times_mean_free_path_1e-16_ohm_m2": 20.3, "lowest_plasma_frequency_eV": 2.42, "highest_plasma_frequency_eV": 3.47, "resistivity_times_mean_free_path_along_best_axis_1e-16_ohm_m2": 14.7, "resistivity_times_mean_free_path_along_worst_axis_1e-16_ohm_m2": 25.2}, "ground_state": {"method": "r²SCAN", "program": "dft", "energy_above_hull_meV_per_atom": 14, "magnetic_order": "antiferromagnetic"}, "notes_on_the_results": {"notes": ["The plasma frequency is 3.47 eV along c, 2.79 normal to the bc plane and 2.42 along b, with a root mean square of 2.93. On their own k-mesh, these sums have 0.46 states per eV and atom at the Fermi level.", "The resistivity times λ is 14.7 × 10⁻¹⁶ Ω m² at 3° from c, 24.8 along b and 25.2 at 3° from the normal to the bc plane, with a harmonic mean of 20.3."]}, "run_times": {"this_property": ["r²SCAN single point with band energies, 12 runs (16 atoms, 392 k-points, spin-polarised): from 73 s (bands at 102 k-points) to 2.9 min (bands at 320 k-points) on 16 vCPUs (AMD EPYC), summing to 26 min.", "BoltzTraP2, band interpolation and Boltzmann transport, 4 runs (16 atoms, 20 bands): from 5 s (102 irreducible k-points) to 25 s (1,870 irreducible k-points) on 4 vCPUs (AMD EPYC), summing to 42 s.", "Together these used 7.0 vCPU-hours."]}}